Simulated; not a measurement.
{"film": "amorphous InGaZnO₄", "defect": "an oxygen vacancy", "method": "Plane-wave PAW DFT in VASP 6.6.1, with the potentials In_d, Ga_d_GW, Zn, O and H, at 450 eV, in a periodic amorphous cell of about 72 metal atoms, made self-consistent at the one k-point (¼, ¼, ¼). Each run begins with a rough one in PBEsol, which in a charged cell gives a BRMIX warning, as it starts from neutral atoms. Every run is a single point at a structure that r²SCAN relaxed in our DFT code, in a cell that a learned potential had quenched. A defect's structure is a minimum from a search about one site. It needn't be the lowest there, nor its charge the stable one. The cell has one defect for about 100 O, and a uniform background cancels any charge. Its O are matched to the perfect film's by the least movement, which also names any vacant site, and a distance from the defect is from the nearest of that site and its H. r²SCAN and LAK are meta-GGAs, and HSE06 is a screened hybrid. A quadrupole coupling, as NMR sees it, is C_Q = eQV_zz/h, where V_zz is the largest principal value in size of the electric field gradient at the nucleus, with the atoms at rest and no spin. η is that tensor's asymmetry, from 0 to 1, and near 1 the sign of C_Q means little. Q is 2.85783 for ²H, −25.58 for ¹⁷O, 772 for ¹¹⁵In, 107 for ⁷¹Ga and 122 for ⁶⁷Zn, in mb (Pyykkö, Mol. Phys. 116, 1328, 2018), the last good to 8%. The cores are frozen, so their polarisation is left out. The atoms described are any H, any hydroxyl's O, the nearest metal to any H on metal and, where electrons are trapped, the nearby metal or pair of metals whose spheres gain most s electrons in r²SCAN. Beside an H, those must also match the metals that hold the electrons in our DFT code. If that leaves no O or no metal, the most changed one is added, which is that within 4 Å whose 1s level the defect moves most, up or down. In, Ga and Zn count as bonded to O within 2.65, 2.35 and 2.5 Å, and to H within 2.45, 2.2 and 2.25, and H to O within 1.3.", "film's_making": "The film is modelled by 8 cubic, periodic and stoichiometric cells of 168 atoms, with no surface and no hydrogen of their own. A learned potential cooled each from a melt, at 10 K/ps from 1,900 to 700 K, at no pressure. r²SCAN relaxed the cells to zero pressure, though a cube keeps a shear stress of about 1 GPa, and aged them: it put a vacancy (neutral, and +2) or a proton at each O, or a hydride beside each metal atom, relaxed, undid that and relaxed again, and kept any form that was over 0.04 eV lower with no O–O or metal–metal bond. A wider search can still find lower ones. A sputtered or ALD film isn't made so, and its structure may differ.", "known_errors": "Against PySCF's r²SCAN with all electrons in 11 small molecules, the gradients at In, Ga and Zn were on average 10 to 12% too small with the usual potentials, and 2 to 4% with semicore ones, which free the next s and p shells. With either they were about 4% too small at O, and 3% too large at H. In four cells of amorphous InGaZnO₄, semicore potentials raised In's by 10%, Ga's by 9% and Zn's by 4%. No value here is corrected for that. In five defects' cells with the usual potentials, a cutoff of 600 eV or four k-points moved an element's in r²SCAN by under 1% on average. No larger cell was tried, and no second code has repeated a film.", "lab_check": "Against seven measured couplings of Zn, Ga and O in crystalline oxides and hydroxides, r²SCAN's median miss was 20%, which misses our bar of 15%, LAK's 20% and HSE06's 18%. r²SCAN's were 20 to 26% too small at three Ga, 43% at the one Zn, and up to 17% too large at three O. With semicore potentials, which we tried afterwards, its median miss was 18%. We found none at In or H, or in a film.", "series": "Quadrupole couplings: oxygen vacancies in amorphous InGaZnO₄", "cell": {"name": "cell 4, site 122, from a later search", "atoms_with_no_defect": "In24 Ga24 Zn24 O96", "side_Å": 12.96, "film's_density_g/cm³": 5.84}, "charge": "+2", "metals_about_the_vacant_site_in_the_perfect_film": "In3", "atoms_within_4_Å_of_the_defect_or_described_below,_by_their_numbers_in_this_cell,_xyz_in_Å": "the vacant site: 0.00 0.00 0.00; O 160: 1.02 0.81 -1.17; In 15: -1.04 0.92 -1.61; In 22: 0.70 -1.93 -0.77; In 19: 0.61 -0.16 2.33; O 93: 1.24 -1.78 1.21; O 141: -0.79 -1.22 -2.12; O 159: -1.43 0.10 2.27; O 120: -1.76 2.18 -0.04; O 144: 1.82 1.44 1.78; Ga 29: -1.90 1.85 1.76; In 3: 2.36 2.31 -0.21; Ga 40: 2.37 0.17 -2.46; O 150: 2.30 -1.61 -2.05; O 95: -2.96 -1.93 0.23; O 82: -3.05 0.38 -1.93; Zn 62: -2.90 -1.67 -1.72; O 107: 0.85 3.76 0.30; Zn 59: -0.85 3.82 -0.51", "nuclei": [{"nucleus": "¹⁷O of atom 93", "is": "the most changed O within 4 Å", "neighbours_(and_how_many_O_each_metal_has)": "In at 2.06 Å (4 O), In at 2.07 Å (4 O), In at 2.17 Å (6 O)", "from_the_defect_Å": 2.48, "in_the_perfect_film": "In at 2.05 Å (5 O), In at 2.10 Å (5 O), In at 2.15 Å (5 O)", "moved_from_there_Å": 0.27, "in_the_perfect_film_in_r²SCAN": {"C_Q_MHz": 4.75, "η": 0.27}, "C_Q_MHz": {"r²SCAN": 6.86, "LAK": 6.43, "HSE06": 7.1}, "η": {"r²SCAN": 0.21, "LAK": 0.23, "HSE06": 0.21}}, {"nucleus": "¹¹⁵In of atom 22", "is": "the most changed metal within 4 Å", "neighbours": "O at 2.05, 2.06, 2.07 and 2.13 Å; nearest metal Ga at 3.17 Å", "from_the_defect_Å": 2.19, "in_the_perfect_film": "O at 2.07, 2.07, 2.11, 2.15 and 2.22 Å; nearest metal In at 3.20 Å", "moved_from_there_Å": 0.15, "in_the_perfect_film_in_r²SCAN": {"C_Q_MHz": 250, "η": 0.95}, "C_Q_MHz": {"r²SCAN": -156, "LAK": -154, "HSE06": -167}, "η": {"r²SCAN": 0.7, "LAK": 0.68, "HSE06": 0.69}}], "other_atoms_within_4_Å": {"columns": "the atom (and its neighbours), its distance from the defect in Å, C_Q in MHz in the perfect film in r²SCAN, the same here in r²SCAN, LAK and HSE06, and η here in r²SCAN", "rows": ["O 160 (In2Ga, was In3Ga) 1.75 1.76 -2.74 -2.54 2.94 0.97", "In 15 (5 O, was 6 O) 2.13 -261 -171 -170 -183 0.00", "In 19 (4 O, was 5 O) 2.41 107 95 93 100 0.81", "O 141 (In2GaZn) 2.57 -2.86 -3.42 -3.39 -3.48 0.62", "O 159 (InGaZn) 2.69 4.38 4.48 4.19 4.63 0.47", "O 120 (InGaZn, was In2GaZn) 2.81 -2.89 -3.63 -3.42 -3.85 0.95", "O 144 (In2GaZn) 2.93 2.30 3.02 2.83 3.15 0.79", "Ga 29 (4 O) 3.18 14.6 -14.6 -14.8 -15.2 0.92", "In 3 (6 O) 3.31 153 122 120 126 0.75", "Ga 40 (5 O) 3.42 -14.9 -20.8 -21.1 -21.6 0.24", "O 150 (In2Ga) 3.47 5.46 4.39 4.00 4.68 0.13", "O 95 (Ga2Zn) 3.54 6.09 5.75 5.35 5.95 0.21", "O 82 (In2Zn2) 3.64 1.70 -2.09 -2.00 -2.27 0.62", "Zn 62 (4 O) 3.77 -17.6 -26.5 -26.7 -28.1 0.39", "O 107 (InZn3) 3.87 -2.34 -2.53 -2.40 -2.65 0.80", "Zn 59 (3 O) 3.94 53.4 52.8 53.7 53.4 0.33"]}, "run_times": ["r²SCAN ground state, with core levels and field gradients, in VASP, 2 runs (167 to 168 atoms): 881 to 1,881 s each on 16 vCPUs (AMD EPYC, Intel Xeon).", "LAK ground state, with core levels and field gradients, in VASP (167 atoms): 994 s on 16 vCPUs (AMD EPYC).", "HSE06 ground state, with core levels and field gradients, in VASP (167 atoms): 4,197 s on 16 vCPUs (AMD EPYC)."]}